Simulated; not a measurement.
{"formula": "RbSH", "space_group": "R3m", "property": "refractive index and optical absorption", "method": {"name": "r²SCAN+rVV10 by independent particles, moved to HSE06's gap, without excitons, local fields, phonons or spin–orbit coupling", "program": "dft", "known_error": "In our tests on 54 crystals with direct gaps over 1.2 eV, it missed the refractive index measured below the gap by 3% on average, while Abbe numbers were about a quarter too high, and absorption near the edge was often only half the measured."}, "notes": ["The remaining notes are on the crystal's structure and ground state.", "The gap in r²SCAN+rVV10 is typically 20 to 30% too narrow, by our tests."], "structure": {"cell": {"a": 5.181, "c": 9.881}, "sites": [["Rb", "3a", 0, 0, 0], ["H", "3a", 0, 0, 0.3657], ["S", "3a", 0, 0, 0.5019]], "relaxed_in": "r²SCAN+rVV10", "starting_structure": "a calculated one from the Alexandria database"}, "values": {"refractive_index_at_long_wavelengths": 1.69, "electronic_permittivity": 2.85, "refractive_index_at_589_nm": 1.72, "refractive_index_at_589_nm_by_polarisation": {"across c": 1.73, "along c": 1.72}, "birefringence_at_long_wavelengths": 0.001, "birefringence_at_589_nm": 0.01, "abbe_number": 27, "onset_of_direct_absorption_at_1_per_μm_eV": 4.32, "onset_above_band_gap_eV": 0.02, "onset_of_direct_absorption_at_10_per_μm_eV": 5.18, "direct_absorption_at_589_nm_per_μm": 0, "efficiency_of_an_ideal_solar_cell_0.5_μm_thick_by_direct_absorption_percent": 0.0}, "ground_state": {"method": "r²SCAN+rVV10", "program": "dft", "energy_above_hull_meV_per_atom": 16, "magnetic_order": "none"}, "notes_on_the_results": {"notes": ["Every transition is moved up by 0.67 eV, which makes the least direct gap 4.30 eV, as in HSE06. That is also its band gap.", "The transition across r²SCAN+rVV10's least direct gap, at Γ, is allowed: its Kane energy 2|p|²/m is 4.02 eV, as a mean over polarisations (6.0 across c and 0.00 along c). That is summed over the 2 transitions within about 0.03 eV of the lowest.", "Some polarisation reaches 1 per μm at 4.31 eV, and at 5.00 eV all of them do, a spread of 0.69 eV. By axis, it is first reached at 4.31 eV across c and 5.00 eV along c.", "Up to 11 eV, the mean ε₂, smoothed by 0.1 eV, has peaks of 2.7 at 6.2 eV, 2.4 at 7.8 eV and 7.4 at 9.7 eV.", "The onsets share the error of HSE06's gap. In our tests on crystals other than halides to which it gave 4 to 6 eV, HSE06 missed 14 measured band gaps by 0.4 eV on average, nearly always too narrow, and 28 edges of absorption by as much, either way.", "The remaining notes are on the crystal's structure and ground state.", "The crystal lies 16 meV per atom above another structure of this formula, one built by analogy with a form of CsHS, in space group I4/m."]}, "run_times": {"this_property": ["HSE06 single point with band energies (3 atoms, 80 k-points, bands at 2 k-points): 8 s on 16 vCPUs (Intel Xeon).", "r²SCAN+rVV10 single point with independent-particle optics (3 atoms, 256 k-points, 23 bands, k·p interpolation between the k-points): 14 s on 4 vCPUs (Intel Xeon).", "r²SCAN+rVV10 single point with independent-particle optics (3 atoms, 256 k-points, 1 k-point for the optics, 8 empty bands): 9 s on 4 vCPUs (Intel Xeon).", "Together these used 3.7 vCPU-minutes."]}}